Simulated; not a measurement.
{"formula": "Cr2O3", "space_group": "R-3c", "property": "magnetic ordering temperature, exchange couplings and magnons", "method": {"name": "r²SCAN linear response, with a classical Monte Carlo", "program": "The DFT code and UppASD 6.0.2"}, "notes": ["The spins are turned slightly, with all the electrons free to relax, and the energy is mapped on E = −Σ J e·e over pairs of unit vectors, so a positive J favours parallel spins.", "The magnons are from linear spin-wave theory without anisotropy.", "The response leaves out the U with which the crystal was relaxed.", "The Curie–Weiss temperature is much rougher than an ordering temperature, and can have the wrong sign where couplings compete.", "A coupling's neighbours are the number of such pairs that an atom of its first site has, on average.", "With the same couplings, quantum spins S would have mean-field and Curie–Weiss temperatures (S + 1)/S times as large as these classical ones.", "The remaining notes are on the crystal's structure and ground state.", "In our tests on oxides, the gap in r²SCAN with a U missed measured ones by 0.5 eV on average, and was about as often too wide as too narrow.", "r²SCAN+U can choose the wrong magnetic order, or give one to a crystal that really has none."], "structure": {"cell": {"a": 4.966, "c": 13.635}, "sites": [["Cr", "12c", 0, 0, 0.1525], ["O", "18e", 0.3057, 0, 0.25]], "relaxed_in": "r²SCAN+U (U = 1 eV on Cr)", "starting_structure": "a measured one from the Crystallography Open Database"}, "values": {"neel_temperature_K": 237, "mean_field_temperature_K": 334, "curie_weiss_temperature_K": -194, "model_keeps_the_order": true, "magnon_bandwidth_meV": 69, "fastest_magnon_speed_km_per_s": 15, "mean_spins_with_what_they_induce_μB": {"Cr": 2.86}, "chief_couplings": [{"pair": "Cr–Cr", "distance_Å": 2.66, "neighbours": 1, "spins": "opposed", "J_meV": -21.8}, {"pair": "Cr–Cr", "distance_Å": 2.89, "neighbours": 3, "spins": "opposed", "J_meV": -15.9}, {"pair": "Cr–Cr", "distance_Å": 3.43, "neighbours": 3, "spins": "opposed", "J_meV": 1.9}, {"pair": "Cr–Cr", "distance_Å": 3.66, "neighbours": 6, "spins": "parallel", "J_meV": 3.0}, {"pair": "Cr–Cr", "distance_Å": 4.16, "neighbours": 1, "spins": "opposed", "J_meV": 0.12}, {"pair": "Cr–Cr", "distance_Å": 5.37, "neighbours": 6, "spins": "parallel", "J_meV": 0.18}, {"pair": "Cr–Cr", "distance_Å": 6.48, "neighbours": 3, "spins": "opposed", "J_meV": -1.1}, {"pair": "Cr–Cr", "distance_Å": 6.48, "neighbours": 3, "spins": "opposed", "J_meV": 0.0}]}, "measured": ["The measured magnetic order is antiferromagnetic, with k = (0, 0, 0) (quoted by Pavizhakumari and Olsen, arXiv:2503.01283, 2025).", "The measured Néel temperature is 308 K, from a platinum overlayer's transverse resistance, on a single crystal (Makushko et al., Nature Communications, 2022).", "A real order can be non-collinear, or repeat over a longer distance than any of the few arrangements that are calculated.", "Measured: Curie-Weiss temperature -485 K (Al2O3 type).", "Measured: Néel temperature 310 K (corundum).", "Measured: Néel temperature 312 K (corundum, single crystal, magnetoelectric signal disappearance).", "Measured: Néel temperature 307.3 K (single crystal, crystal No. 2, capacitance dilatometry)."], "ground_state": {"method": "r²SCAN+U", "program": "dft", "energy_above_hull_meV_per_atom": 0, "magnetic_order": "antiferromagnetic"}, "notes_on_the_results": {"notes": ["In this calculation it is an insulator.", "All of one atom's couplings add up to: Cr +86.3 meV. In such a sum each counts as positive where it favours this order. The model fades them out between 7 and 14 Å, and each sum is of the faded ones, though the chief couplings are given whole. In the model, parallel spins lie 68 meV per spin above this order, with the structure held.", "In the model this order is stable against every small turn, so no spiral, canting or other order lies lower.", "The response is on a k-mesh of 216 points, with a smearing of 0.05 eV.", "For Cr, Mn, Fe and Ni, r²SCAN's couplings are usually too strong (judging by Alaei et al., arXiv:2504.15764). Classical spins order too low, which partly hides that in the temperature."]}, "run_times": {"this_property": ["r²SCAN single point (10 atoms, 196 k-points, spin-polarised, light settings): 11 s on 4 vCPUs (AMD EPYC).", "r²SCAN single point with exchange couplings (10 atoms, 6×6×6 k-mesh, spin-polarised): 14 min on 4 vCPUs (Intel Xeon).", "UppASD, classical Heisenberg Monte Carlo temperature scan with the model's ground state and spin waves (4 spins and 976 couplings per cell, supercells of some thousands of spins): 2.0 min on 2 vCPUs (AMD EPYC).", "Together these used 60 vCPU-minutes."]}}